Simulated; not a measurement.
{"formula": "Ca3WO6", "space_group": "P2_1/c", "property": "the cohesive energy", "method": {"name": "diffusion Monte Carlo on cohesion, starting from the crystal as relaxed in r²SCAN", "program": "QMCPACK 4.4.0; Quantum ESPRESSO 7.5", "as_run": ["QMCPACK calculated the energy by diffusion Monte Carlo, with the nodes of LDA's orbitals, for the structure that r²SCAN relaxed, and moved no atom."], "by_quantity": ["cohesive energy: diffusion Monte Carlo"], "in_general": "Fixed-node diffusion Monte Carlo on LDA's orbitals with ccECP pseudopotentials, extrapolated from two supercells and two time steps, without vibrations or spin–orbit coupling. In our tests this set-up missed twelve simple crystals' measurements without zero-point energy (Goldzak et al., 2022) by 0.05 eV per atom on average and 0.12 at most. r²SCAN's average was 0.06. This set-up missed some compounds of Ti or later groups' metals by up to 0.8. Quantum ESPRESSO gives the crystal's orbitals and size corrections, and QMCPACK its energy. The free atoms are QMCPACK's on PySCF's orbitals, or PySCF's alone for H, Li, Be, Na and Mg. Our own scripts extrapolate the energies.", "caveats": ["In our tests, compounds of Nb, Mo, Rh, Pd, W and Pt were bound too weakly, by up to 1.5 eV for each such atom, so the cohesive energy of Ca₃WO₆ may be up to 0.15 eV per atom too low, beyond its error.", "Spin–orbit coupling, which is left out, lowers the free atoms by about 0.04 eV per atom, by measured or calculated levels, so the cohesive energy of Ca₃WO₆ is too high by up to about that much, here and in a functional alike.", "The error is that of the walks' statistics and of the extrapolation from two supercells to an endless crystal, with an allowance for the fixed nodes and the pseudopotentials. That allowance, 0.06 eV per atom, mostly cancels between two forms of one formula. But a run scatters by about 0.02, or about its statistical error where that is larger, and such scatter doesn't cancel."]}, "notes": ["QMCPACK calculated the energy by diffusion Monte Carlo, with the nodes of LDA's orbitals, for the structure that r²SCAN relaxed, and moved no atom.", "The error is that of the walks' statistics and of the extrapolation from two supercells to an endless crystal, with an allowance for the fixed nodes and the pseudopotentials. That allowance, 0.06 eV per atom, mostly cancels between two forms of one formula. But a run scatters by about 0.02, or about its statistical error where that is larger, and such scatter doesn't cancel. The statistical error is a chosen aim, which longer walks would lower."], "caution": "Some of these results are doubtful; see the notes after them.", "values": {"cohesive_energy_by_diffusion_Monte_Carlo_in_eV_per_atom": 6.0, "correction_by_diffusion_Monte_Carlo_to_the_cohesive_energy_in_eV_per_atom": null}, "structure": {"cell": {"a": 5.527, "b": 5.814, "c": 9.693, "beta": 124.47}, "sites": [["Ca", "2a", 0, 0, 0], ["Ca", "4e", 0.2265, 0.0586, 0.7431], ["W", "2d", 0.5, 0, 0.5], ["O", "4e", 0.1658, 0.1755, 0.4496], ["O", "4e", 0.2609, 0.7251, 0.4279], ["O", "4e", 0.3912, 0.0545, 0.2753]], "relaxed_in": "r²SCAN", "starting_structure": "a measured one from the Crystallography Open Database"}, "notes_on_the_results": {"notes": ["Cohesive energy by diffusion Monte Carlo: 6.00 ± 0.08 eV per atom, from free atoms with the same pseudopotentials, without zero-point motion.", "r²SCAN itself gives 6.19 eV per atom. The difference, −0.19, doesn't count as a correction, since this set-up may have a larger error for such a compound.", "The walks were in supercells of 20 and 60 atoms at a time step of 0.025 Ha⁻¹, and in the smaller at 0.05 too. Their cohesive energies were first corrected in LDA, by −0.022 and +0.017 eV per atom for their k-points, and by −0.400 and −0.133 for their size, after Kwee, Zhang and Krakauer (2008). The extrapolation to an endless crystal then changes the larger's by +0.031, and that to no time step by −0.078. The walks' statistics alone give an error of 0.036. In our tests, compounds of Nb, Mo, Rh, Pd, W and Pt were bound too weakly, by up to 1.5 eV for each such atom, so the cohesive energy of Ca₃WO₆ may be up to 0.15 eV per atom too low, beyond its error. Spin–orbit coupling, which is left out, lowers the free atoms by about 0.04 eV per atom, by measured or calculated levels, so the cohesive energy of Ca₃WO₆ is too high by up to about that much, here and in a functional alike."], "on_the_method": {"uncertainty_of_the_calculation": {"cohesive energy": "0.08 eV per atom"}}}, "run_times": {"this_calculation": ["Quantum ESPRESSO, LDA ground states without and with the KZK finite-size correction (20 atoms, 4×4×4 k-mesh, 420 Ry cutoff): 22 min on 32 vCPUs (AMD EPYC)."]}}